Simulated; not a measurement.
{"series": "The ions of AsH₃₋ₙ(NH2)ₙ, in the gas", "what_changes": "the number of H ligands that NH2 replaces, n", "about": "These values are gathered from the members' own records, and the series may have further members that aren't given here. A pair of members is compared in the methods that have both. The methods disagree on it if two put it in opposite orders, each by more than any stated margin, and it's otherwise too close to tell if one is within that margin. Signs are counted likewise. A percentage is null where the mean size is within the margin. Agreement between methods doesn't show that they're right.", "quantities": [{"quantity": "the vertical ionisation energy, in eV", "methods_and_checks": ["Single points in PySCF, in a triple-zeta basis with diffuse functions (quadruple zeta for CCSD(T)), on ωB97X-D3(BJ) structures, with a shared spin–orbit shift and, unless the value is vertical, zero-point energy. A member may never have been made. The check that follows covers only the members that are marked as within it. On 58 measured vertical ionisation energies of main-group molecules (all closed-shell, and mostly halides, hydrides and organics), ωB97M-V is off by a mean of 0.14 eV (1.3%), which passes the limit of 3% that was set beforehand, as do its trends."], "members": [{"member": "AsH3", "note": "It's within the check.", "ωB97M-V": 10.41, "PBE0-D3(BJ)": 10.4, "r²SCAN-D4": 10.43, "B2GP-PLYP-D3(BJ)": 10.38, "CCSD(T)": 10.41}, {"member": "AsH2(NH2)", "ωB97M-V": 9.9, "PBE0-D3(BJ)": 9.77, "r²SCAN-D4": 9.68, "B2GP-PLYP-D3(BJ)": 9.92, "CCSD(T)": 9.99}, {"member": "As(NH2)3", "ωB97M-V": 8.86, "PBE0-D3(BJ)": 8.69, "r²SCAN-D4": 8.55, "B2GP-PLYP-D3(BJ)": 8.87, "CCSD(T)": 8.94}], "agreement": {"margin": 0.05, "all methods": {"on_each_member's_sign": {"agree": 3, "disagree": 0}, "on_each_pair's_order": {"agree": 3, "disagree": 0}}, "PBE0-D3(BJ) against ωB97M-V": {"on_each_member's_sign": {"agree": 3, "disagree": 0}, "on_each_pair's_order": {"agree": 3, "disagree": 0}, "mean_difference": -0.103, "mean_absolute_difference_as_percent_of_the_mean_size": 1.1, "mean_absolute_difference_in_changes_between_members_as_percent_of_their_mean_size": 10.3}, "r²SCAN-D4 against ωB97M-V": {"on_each_member's_sign": {"agree": 3, "disagree": 0}, "on_each_pair's_order": {"agree": 3, "disagree": 0}, "mean_difference": -0.17, "mean_absolute_difference_as_percent_of_the_mean_size": 1.9, "mean_absolute_difference_in_changes_between_members_as_percent_of_their_mean_size": 21.3}, "B2GP-PLYP-D3(BJ) against ωB97M-V": {"on_each_member's_sign": {"agree": 3, "disagree": 0}, "on_each_pair's_order": {"agree": 3, "disagree": 0}, "mean_difference": 0.0, "mean_absolute_difference_as_percent_of_the_mean_size": 0.2, "mean_absolute_difference_in_changes_between_members_as_percent_of_their_mean_size": 3.2}, "CCSD(T) against ωB97M-V": {"on_each_member's_sign": {"agree": 3, "disagree": 0}, "on_each_pair's_order": {"agree": 3, "disagree": 0}, "mean_difference": 0.0567, "mean_absolute_difference_as_percent_of_the_mean_size": 0.6, "mean_absolute_difference_in_changes_between_members_as_percent_of_their_mean_size": 5.8}}}, {"quantity": "the adiabatic ionisation energy, in eV", "methods_and_checks": ["Single points in PySCF, in a triple-zeta basis with diffuse functions (quadruple zeta for CCSD(T)), on ωB97X-D3(BJ) structures, with a shared spin–orbit shift and, unless the value is vertical, zero-point energy. A member may never have been made. Each ion has the lowest form that any start reached. Other isomers weren't searched for, and may lie lower. The check that follows covers only the members that are marked as within it. On 34 measured adiabatic ionisation energies of main-group molecules (mostly small hydrides, halides and alkyls, and none of Ga, In, Sn or Zn), ωB97M-V is off by a mean of 0.16 eV (1.6%), which passes the limit of 3% that was set beforehand, as do its trends."], "members": [{"member": "AsH3", "note": "It's within the check.", "ωB97M-V": 9.71, "PBE0-D3(BJ)": 9.7, "r²SCAN-D4": 9.72, "B2GP-PLYP-D3(BJ)": 9.65, "CCSD(T)": 9.7}, {"member": "AsH2(NH2)", "ωB97M-V": 8.66, "PBE0-D3(BJ)": 8.55, "r²SCAN-D4": 8.51, "B2GP-PLYP-D3(BJ)": 8.61, "CCSD(T)": 8.72}, {"member": "As(NH2)3", "ωB97M-V": 8.11, "PBE0-D3(BJ)": 7.92, "r²SCAN-D4": 7.83, "B2GP-PLYP-D3(BJ)": 8.06, "CCSD(T)": 8.17}], "agreement": {"margin": 0.05, "all methods": {"on_each_member's_sign": {"agree": 3, "disagree": 0}, "on_each_pair's_order": {"agree": 3, "disagree": 0}}, "PBE0-D3(BJ) against ωB97M-V": {"on_each_member's_sign": {"agree": 3, "disagree": 0}, "on_each_pair's_order": {"agree": 3, "disagree": 0}, "mean_difference": -0.103, "mean_absolute_difference_as_percent_of_the_mean_size": 1.2, "mean_absolute_difference_in_changes_between_members_as_percent_of_their_mean_size": 11.2}, "r²SCAN-D4 against ωB97M-V": {"on_each_member's_sign": {"agree": 3, "disagree": 0}, "on_each_pair's_order": {"agree": 3, "disagree": 0}, "mean_difference": -0.14, "mean_absolute_difference_as_percent_of_the_mean_size": 1.7, "mean_absolute_difference_in_changes_between_members_as_percent_of_their_mean_size": 18.1}, "B2GP-PLYP-D3(BJ) against ωB97M-V": {"on_each_member's_sign": {"agree": 3, "disagree": 0}, "on_each_pair's_order": {"agree": 3, "disagree": 0}, "mean_difference": -0.0533, "mean_absolute_difference_as_percent_of_the_mean_size": 0.6, "mean_absolute_difference_in_changes_between_members_as_percent_of_their_mean_size": 0.6}, "CCSD(T) against ωB97M-V": {"on_each_member's_sign": {"agree": 3, "disagree": 0}, "on_each_pair's_order": {"agree": 3, "disagree": 0}, "mean_difference": 0.0367, "mean_absolute_difference_as_percent_of_the_mean_size": 0.5, "mean_absolute_difference_in_changes_between_members_as_percent_of_their_mean_size": 4.4}}}, {"quantity": "the peak of the total cross section for ionisation by electrons, in Å²", "methods_and_checks": ["The binary-encounter-Bethe (BEB) model, on PySCF's Hartree–Fock orbitals with its threshold moved to DFT's ionisation energy, or on G₀W₀'s levels from ωB97X-D3(BJ). Both have core potentials beyond Ne. On 13 measured peak cross sections of main-group molecules (etchants, CO2 and halides of Si, Ga, Ge and Sn), BEB on Hartree–Fock's levels is off by a mean of 1.54 Å² (20.6%), and it misses the limits that were set beforehand (20% in values, 50% in their differences, and 85% of those with the right sign). On those 13, BEB on G₀W₀'s levels is off by 22.7%, and misses the limits too. On 7 more (alcohols, oxides of nitrogen and C2H2), which are too few to judge, the two are off by 12.5% and 20.6%, or 16.1% and 19.5% with a rough value for SiMe4."], "members": [{"member": "AsH3", "BEB on Hartree–Fock's levels": 5.26, "BEB on G₀W₀'s levels": 5.48}, {"member": "AsH2(NH2)", "BEB on Hartree–Fock's levels": 7.42, "BEB on G₀W₀'s levels": 7.76}, {"member": "As(NH2)3", "BEB on Hartree–Fock's levels": 11.2, "BEB on G₀W₀'s levels": 12.6}], "agreement": {"BEB on G₀W₀'s levels against BEB on Hartree–Fock's levels": {"on_each_member's_sign": {"agree": 3, "disagree": 0}, "on_each_pair's_order": {"agree": 3, "disagree": 0}, "mean_difference": 0.653, "mean_absolute_difference_as_percent_of_the_mean_size": 8.2, "mean_absolute_difference_in_changes_between_members_as_percent_of_their_mean_size": 19.9}}}, {"quantity": "the mean static electronic polarisability, in Å³", "methods_and_checks": ["ωB97M-V without its VV10 term, in PySCF, with all electrons in x2c-TZVPPall and diffuse functions. The polarisability is the electronic part alone, from the dipole in small static fields. The check that follows covers only the members that are marked as within it. On 16 measured polarisabilities (of hydrides, halides, three metallocenes and OsO4), ωB97M-V is off by a mean of 0.31 Å³ (3.6%), which passes the limit of 6% that was set beforehand, as do its trends."], "members": [{"member": "AsH3", "ωB97M-V": 5.28}, {"member": "AsH2(NH2)", "ωB97M-V": 6.47}, {"member": "As(NH2)3", "ωB97M-V": 9.14}]}]}